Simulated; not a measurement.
{"series": "Core levels of the products of the adsorption of the compounds MCl4 on bare monoclinic HfO₂(001)", "what_changes": "the central atom M", "about": "These values are gathered from the members' own records, and the series may have further members that aren't given here. A pair of members is compared in the methods that have both. The methods disagree on it if two put it in opposite orders, each by more than any stated margin, and it's otherwise too close to tell if one is within that margin. Signs are counted likewise. A percentage is null where the mean size is within the margin. Agreement between methods doesn't show that they're right.", "quantities": [{"quantity": "shift of the named atom's line from the free molecule's, in eV", "methods_and_checks": ["Plane-wave PAW DFT in VASP 6.6.1, as the difference of total energies with and without a core hole, corrected on a surface for the hole's periodic images. Each functional takes the same structure, which r²SCAN+rVV10 in our DFT code relaxed, mostly from a learned potential's proposal. Each element's binding energies are tied to one measured line, so the functionals' agreement on their size shows little, and it's their changes between members that test them. The runs have a frozen core, and on our test molecules r²SCAN's 2p shifts of Al, Si, P and S were on average 6 to 7% larger than all-electron PySCF's, by up to 0.6 eV, and some metals' were off by as large a share or more. A small shift whose initial- and final-state parts nearly cancel can be off by a larger one. A member with unlike atoms of an element gives the sort that its note names. Unless the quantity names an element, that atom can be of another element from one member to the next, as the one that binds comes first. Outside metals each face has its own zero, its vacuum level, so a change of binding energy between faces includes that of their potentials, and spectra wouldn't show it as it stands. Members can differ in their site and coverage, and their own records have the known errors."], "members": [{"member": "SiCl4", "note": "2p3/2 of Si in Cl3Si, bonded to 3 Cl, and to O of the surface; counted from free SiCl4's Si bonded to 4 Cl; its own record has a doubt; its sort is unchecked against measurements", "r²SCAN": -1.07, "HSE06": -1.07, "PBEsol": -1.08}, {"member": "TiCl4", "note": "2p3/2 of Ti in Cl3Ti, bonded to 3 Cl, and to 2 O of the surface; counted from free TiCl4's Ti bonded to 4 Cl; its own record has a doubt; its sort is unchecked against measurements. Its energy was slow to settle, probably as electrons drifted into a level that the hole pulls down, so every functional's value may include some or all of that transfer.", "r²SCAN": -1.63, "HSE06": -1.49, "PBEsol": -1.62}], "agreement": {"margin": 0.1, "all methods": {"on_each_member's_sign": {"agree": 2, "disagree": 0}, "on_each_pair's_order": {"agree": 1, "disagree": 0}}, "HSE06 against r²SCAN": {"on_each_member's_sign": {"agree": 2, "disagree": 0}, "on_each_pair's_order": {"agree": 1, "disagree": 0}, "mean_difference": 0.07, "mean_absolute_difference_as_percent_of_the_mean_size": 5.2, "mean_absolute_difference_in_changes_between_members_as_percent_of_their_mean_size": 25.0}, "PBEsol against r²SCAN": {"on_each_member's_sign": {"agree": 2, "disagree": 0}, "on_each_pair's_order": {"agree": 1, "disagree": 0}, "mean_difference": 0.0, "mean_absolute_difference_as_percent_of_the_mean_size": 0.7, "mean_absolute_difference_in_changes_between_members_as_percent_of_their_mean_size": 3.6}}}, {"quantity": "Cl 2p3/2 binding energy from the clean face's vacuum level, in eV", "methods_and_checks": ["Plane-wave PAW DFT in VASP 6.6.1, as the difference of total energies with and without a core hole, corrected on a surface for the hole's periodic images. Each functional takes the same structure, which r²SCAN+rVV10 in our DFT code relaxed, mostly from a learned potential's proposal. Each element's binding energies are tied to one measured line, so the functionals' agreement on their size shows little, and it's their changes between members that test them. The runs have a frozen core, and on our test molecules r²SCAN's 2p shifts of Al, Si, P and S were on average 6 to 7% larger than all-electron PySCF's, by up to 0.6 eV, and some metals' were off by as large a share or more. A small shift whose initial- and final-state parts nearly cancel can be off by a larger one. A member with unlike atoms of an element gives the sort that its note names. Unless the quantity names an element, that atom can be of another element from one member to the next, as the one that binds comes first. Outside metals each face has its own zero, its vacuum level, so a change of binding energy between faces includes that of their potentials, and spectra wouldn't show it as it stands. Members can differ in their site and coverage, and their own records have the known errors."], "members": [{"member": "SiCl4", "note": "2p3/2 of Cl, bonded to 2 Hf of the surface; its own record has a doubt; its sort is unchecked against measurements", "r²SCAN": 204.72, "HSE06": 204.73, "PBEsol": 204.72}, {"member": "TiCl4", "note": "2p3/2 of Cl in Cl3Ti, bonded to Ti, and to 2 Hf of the surface; its sort is unchecked against measurements", "r²SCAN": 205.49, "HSE06": 205.56, "PBEsol": 205.44}], "agreement": {"margin": 0.1, "all methods": {"on_each_member's_sign": {"agree": 2, "disagree": 0}, "on_each_pair's_order": {"agree": 1, "disagree": 0}}, "HSE06 against r²SCAN": {"on_each_member's_sign": {"agree": 2, "disagree": 0}, "on_each_pair's_order": {"agree": 1, "disagree": 0}, "mean_difference": 0.04, "mean_absolute_difference_as_percent_of_the_mean_size": 0.0, "mean_absolute_difference_in_changes_between_members_as_percent_of_their_mean_size": 7.8}, "PBEsol against r²SCAN": {"on_each_member's_sign": {"agree": 2, "disagree": 0}, "on_each_pair's_order": {"agree": 1, "disagree": 0}, "mean_difference": -0.025, "mean_absolute_difference_as_percent_of_the_mean_size": 0.0, "mean_absolute_difference_in_changes_between_members_as_percent_of_their_mean_size": 6.5}}}, {"quantity": "shift from the substrate's own line, of a surface atom that the species has changed, in eV", "methods_and_checks": ["Plane-wave PAW DFT in VASP 6.6.1, as the difference of total energies with and without a core hole, corrected on a surface for the hole's periodic images. Each functional takes the same structure, which r²SCAN+rVV10 in our DFT code relaxed, mostly from a learned potential's proposal. Each element's binding energies are tied to one measured line, so the functionals' agreement on their size shows little, and it's their changes between members that test them. The runs have a frozen core, and on our test molecules r²SCAN's 2p shifts of Al, Si, P and S were on average 6 to 7% larger than all-electron PySCF's, by up to 0.6 eV, and some metals' were off by as large a share or more. A small shift whose initial- and final-state parts nearly cancel can be off by a larger one. A member with unlike atoms of an element gives the sort that its note names. Unless the quantity names an element, that atom can be of another element from one member to the next, as the one that binds comes first. Outside metals each face has its own zero, its vacuum level, so a change of binding energy between faces includes that of their potentials, and spectra wouldn't show it as it stands. Members can differ in their site and coverage, and their own records have the known errors."], "members": [{"member": "SiCl4", "note": "4f7/2 of surface Hf bonded to 5 O, and to Cl of the species; its own record has a doubt; its sort is unchecked against measurements", "r²SCAN": -0.17, "HSE06": -0.18, "PBEsol": -0.15}, {"member": "TiCl4", "note": "4f7/2 of surface Hf bonded to 5 O, and to 2 Cl of the species; its sort is unchecked against measurements", "r²SCAN": 0.09, "HSE06": 0.09, "PBEsol": 0.08}], "agreement": {"margin": 0.1, "all methods": {"on_each_member's_sign": {"agree": 1, "disagree": 0, "too_close_to_tell": 1}, "on_each_pair's_order": {"agree": 1, "disagree": 0}}, "HSE06 against r²SCAN": {"on_each_member's_sign": {"agree": 1, "disagree": 0, "too_close_to_tell": 1}, "on_each_pair's_order": {"agree": 1, "disagree": 0}, "mean_difference": -0.005, "mean_absolute_difference_as_percent_of_the_mean_size": 3.8, "mean_absolute_difference_in_changes_between_members_as_percent_of_their_mean_size": 3.8}, "PBEsol against r²SCAN": {"on_each_member's_sign": {"agree": 1, "disagree": 0, "too_close_to_tell": 1}, "on_each_pair's_order": {"agree": 1, "disagree": 0}, "mean_difference": 0.005, "mean_absolute_difference_as_percent_of_the_mean_size": 11.5, "mean_absolute_difference_in_changes_between_members_as_percent_of_their_mean_size": 11.5}}}]}